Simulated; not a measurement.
{"formula": "Re", "space_group": "P6_3/mmc", "property": "relaxed structure and ground state", "method": {"name": "optB88-vdW", "program": "VASP 6.6.1", "in_general": "The crystal is relaxed with density functional theory in VASP, a plane-wave PAW code, using optB88-vdW, a nonlocal van der Waals functional, with spin. DFT starts from a learned potential's guess (PET-MAD or PET-OMat) where that lies near the starting structure, and from the starting structure too where the guess goes far. A few collinear magnetic orders are tried wherever a moment survives, and the relaxation keeps the starting symmetry unless such an order lowers it. All this is at 0 K, for perfectly ordered crystals, without zero-point energy, spin–orbit coupling or a Hubbard U. VASP gives the energies, forces and stresses, and our own optimiser moves the atoms and the cell, with the stress corrected for the finite cutoff."}, "values": {"volume_Å3_per_atom": 14.99, "density_g_per_cm3": 20.62, "formation_energy_eV_per_atom": 0.0, "band_gap_eV": 0.0, "magnetic_order": "none"}, "structure": {"cell": {"a": 2.78, "c": 4.48}, "sites": [["Re", "2c", "1/3", "2/3", 0.25]], "relaxed_in": "optB88-vdW", "starting_structure": "a measured one from the Crystallography Open Database", "before_relaxation": {"space_group": "P6_3/mmc", "cell": {"a": 2.761, "c": 4.458}, "sites": [["Re", "2c", "1/3", "2/3", 0.25]]}}, "measured": ["Measured at an unlisted temperature: a = 2.761 Å and c = 4.458 Å (Wyckoff, Crystal Structures, volume 1, 1963; COD 9008512). The relaxed volume is 1.9% larger."], "notes_on_the_results": {"notes": ["Relaxed Re: space group P6_3/mmc, 2 atoms in the primitive cell, 14.99 Å³ per atom, 20.62 g/cm³", "Neighbours: Re has 12 Re (6 at 2.76 and 6 at 2.78 Å) [anticuboctahedron].", "Formation energy: 0.000 eV per atom, from hcp Re (space group P6_3/mmc).", "Magnetism: no moments. No lower state came from starting with parallel spins.", "Band gap (optB88-vdW): none, so it is a metal. The density of states at the Fermi level, averaged over about 0.1 eV, is 0.83 per eV per atom."]}, "run_times": {"this_calculation": ["VASP, optB88-vdW single point, 3 runs (2 atoms, light settings): from 14 s (196 k-points, spin-polarised) to 22 s (1,764 k-points, spin-polarised) on 16 vCPUs, summing to 52 s.", "The learned potential PET-OMat, finite-difference Hessian to precondition DFT's relaxation, 2 runs (2 atoms): 9 to 10 s each on 4 vCPUs (AMD EPYC).", "VASP, optB88-vdW relaxation, 2 runs (2 atoms, 3 steps): 36 s (1,764 k-points) and 62 s (4,332 k-points) on 16 vCPUs (AMD EPYC).", "VASP, optB88-vdW single point with band energies (2 atoms, 1,764 k-points, bands at 300 k-points): 29 s on 16 vCPUs (AMD EPYC).", "Together these used 49 vCPU-minutes."]}}